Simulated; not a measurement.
{"layers_of": "CN", "formula": "CN", "series": "Only the coverage changes.", "face": "CoSi₂(110)", "about": "Part of a network of reactions for the thermal atomic layer deposition of CoSi2 on itself. The slab was cut from the crystal at rev-vdW-DF2's lattice (a = 5.349 Å), and is 7.6 Å thick, with its lowest 60% of atoms held and Co and Si outermost. In rev-vdW-DF2 its surface energy is 16% above that of the lowest face that was tried, (111), at chemical potentials midway between those of the film's equilibria with its two neighbouring solids. In rev-vdW-DF2's tests of this slab with Cl, CO and an adatom, a finer k-mesh than the energies' moved an energy of adsorption by up to 0.03 eV (1.8%), a wider cell (where the site was the same) by 0.02 eV (1.3%), and more held layers by 0.03 eV (1.8%), where the percentages are of those energies' mean size.", "method": "Plane-wave PAW DFT in our DFT code. rev-vdW-DF2 made the structures and vibrations, from starts that learned potentials proposed, and r²SCAN+rVV10, optB88-vdW and RPBE are single points on those structures. optB88-vdW is close kin to rev-vdW-DF2, so their agreement shows little. RPBE has no dispersion, so it binds large fragments too weakly, to the slab and to each other. A star marks what is adsorbed. Energies are electronic, with no zero-point energy unless they say so. PET-MAD ran with D3 dispersion. The slab is Co30Si60, with its lowest 54 atoms held, in a cell of 1.21 nm² by 25 Å, with a dipole correction. Its k-mesh is 2×2 shifted for structures and 3×3 shifted for energies, which are extrapolated from a Gaussian smearing of 0.2 eV. Each energy had a search for lower electronic states. rev-vdW-DF2's also tested for a magnet, and the other methods have spin only where it found one. Each layer is the lowest that was found with every copy whole and touching the slab, and with no atom of the slab over about 1.8 Å from its site. It has to repeat with the cell, so an order that doesn't fit is missed. Copies may not come within bonding distance, of about 1.25 single bonds, except by metal, Si or B atoms, or as bare P. Nothing here tests a layer against breaking up, or against a compound of the film.", "known_errors": ["Against 9 binding energies of H, O and small molecules on Ru, Rh and Ir, derived from measurements, the mean absolute error was 0.33 eV (29% of the mean size) in rev-vdW-DF2, 0.49 (43%) in r²SCAN+rVV10, 0.33 (29%) in optB88-vdW and 0.29 (25%) in RPBE. In rev-vdW-DF2, all of them were too strong. RPBE's error is mostly that of NH₃ and two alkanes, which it binds too weakly or not at all. In rev-vdW-DF2, 7 differences between them of over 0.2 eV (0.61 on average) were 25% off, and 100% had the right sign. So rev-vdW-DF2 missed our pass mark (0.2 eV and 25%, with differences under 50% off and 85% right in sign). Trends between faces are barely tested. No measured case had a halogen, a precursor or a large ligand, or was on Mo or a compound.", "Against the 7 densest layers seen in vacuum on Ru and Rh, the mean absolute error was 0.10 of a layer (17% of the mean size) in rev-vdW-DF2, 0.14 (23%) in r²SCAN+rVV10, 0.10 (17%) in optB88-vdW and 0.08 (14%) in RPBE. Ours end where one more molecule binds by under 30 kT, partly at assumed temperatures, and Cl's and Br's were 56% and 31% too dense in rev-vdW-DF2, though slow sticking may limit the measured ones. Against 2 measured falls of binding with coverage on Ru, the mean absolute error was 0.18 eV (41% of the mean size) in rev-vdW-DF2, 0.15 (34%) in r²SCAN+rVV10, 0.18 (40%) in optB88-vdW and 0.07 (16%) in RPBE. So rev-vdW-DF2 met our pass mark (20% in the layers, and 0.2 eV and 50% in the falls). No measured case was of a large ligand, or on Mo or a compound.", "For 42 random fragments and faces, a search twice as long from another seed differed by 0.010 eV a copy on average over 216 counts (4% of their mean change with coverage), and 0.24 at worst, where no atom of the slab had moved by over 0.8 Å. Where one had, it was 0.037 eV a copy on average over 69 counts (11% of their mean change with coverage), and 0.23 at worst.", "In 54 random cases with no spin in the narrower cells, VASP's r²SCAN+rVV10 gave the changes in a copy's mean energy with coverage within 0.011 eV of this program's on average (2.4% of their mean size), and 0.05 eV at worst."], "search": "At each count the learned potential PET-MAD began 80 to 96 relaxations, of ordered and random arrangements and of changes to the lowest. Another learned potential also ranked the lowest, with short anneals. DFT relaxed up to 4 of each count, and a lower one may exist.", "reaction": "CH4(g) + NH3(g) → CN* + 3.5 H2(g)", "how_to_read": "A further copy's energy is the mean for those added since the row before. Structures have z from the clean slab's highest atom. Only the last listed copy vibrates, with everything else still, and it needn't be a typical one.", "clean_face_in_rev-vdW-DF2": {"sides_Å": [[11.35, 0.0], [-3.78, 10.7]], "repeats_of_its_smallest_cell": 6, "work_function_eV": 5.09, "highest_atoms_Å": "Co 0.63 6.24 -1.92; Co 5.67 8.02 -1.92; Co 1.89 2.67 -1.93; Co 6.94 4.46 -1.93; Co -0.63 9.81 -1.93; Co 8.20 0.89 -1.92; Si 1.27 8.47 -1.87; Si 6.31 10.26 -1.87; Si 2.53 4.91 -1.87; Si 7.57 6.69 -1.87; Si 3.79 1.34 -1.87; Si 8.84 3.12 -1.87; Si -1.27 7.58 -1.87; Si 3.77 9.36 -1.87; Si -0.01 4.01 -1.87; Si 5.03 5.79 -1.87; Si 1.25 0.44 -1.87; Si 6.29 2.23 -1.87; Co -2.52 7.13 0.00; Co 2.52 8.92 0.00; Co -1.26 3.57 0.00; Co 3.78 5.35 0.00; Co 0.00 0.00 0.00; Co 5.04 1.78 0.00; Si -0.63 5.80 -0.04; Si 4.41 7.58 -0.04; Si 0.64 2.23 -0.03; Si 5.68 4.01 -0.04; Si -1.88 9.37 -0.03; Si 6.94 0.45 -0.04; Si 1.89 6.68 -0.04; Si 6.93 8.47 -0.04; Si 3.15 3.12 -0.03; Si 8.19 4.90 -0.03; Si 0.62 10.25 -0.03; Si 9.45 1.33 -0.04"}, "layers": [{"copies": 1, "per_nm²": 0.8, "each_further_copy_eV": {"rev-vdW-DF2": 2.38, "r²SCAN+rVV10": 2.47, "optB88-vdW": 2.33, "RPBE": 2.98, "range": "0.65 eV, 26% of their mean size (0.14 eV without RPBE)", "signs": "agree"}, "in_rev-vdW-DF2": {"copies_by_their_bonds": {"C to 1 Co and 1 Si; N to 1 Co and 1 Si": 1}, "bonds_to_the_slab_Å": {"C–Co": "2.00", "C–Si": "1.87", "N–Co": "2.13", "N–Si": "1.89"}, "mean_bader_charge_e": -1.37, "work_function_eV": 5.09, "largest_move_of_a_slab_atom_Å": 0.16, "the_last_copy's_wavenumbers_cm-1": "204 310 324 363 431 1684", "structure_Å": "C 0.92 8.92 1.15; N 1.34 7.78 1.33"}}, {"copies": 4, "per_nm²": 3.3, "each_further_copy_eV": {"rev-vdW-DF2": 2.49, "r²SCAN+rVV10": 2.61, "optB88-vdW": 2.44, "RPBE": 3.03, "range": "0.59 eV, 22% of their mean size (0.17 eV without RPBE)", "signs": "agree"}, "mean_of_all_copies_eV": {"rev-vdW-DF2": 2.46, "r²SCAN+rVV10": 2.57, "optB88-vdW": 2.41, "RPBE": 3.02}, "in_rev-vdW-DF2": {"copies_by_their_bonds": {"C to 1 Co and 1 Si; N to 1 Si": 2, "C to 1 Co and 1 Si; N to 1 Co and 1 Si": 2}, "bonds_to_the_slab_Å": {"C–Co": "1.82 to 2.01", "C–Si": "1.86 to 2.06", "N–Co": "2.13 to 2.16", "N–Si": "1.89 to 2.03"}, "to_the_nearest_other_copy_Å": "3.44 to 4.73", "mean_bader_charge_e": -1.15, "work_function_eV": 5.43, "largest_move_of_a_slab_atom_Å": 0.27, "the_last_copy_is_bonded": "C to 1 Co and 1 Si; N to 1 Co and 1 Si", "the_last_copy's_wavenumbers_cm-1": "204 312 319 377 441 1692", "structure_Å": "C 3.29 9.77 1.42; N 3.76 10.81 1.83; C 4.16 0.92 1.41; N 3.68 -0.12 1.82; C 2.54 4.32 1.18; N 2.12 5.45 1.38; C 7.19 7.12 1.18; N 7.61 5.98 1.38"}}, {"copies": 6, "per_nm²": 4.9, "each_further_copy_eV": {"rev-vdW-DF2": 2.39, "r²SCAN+rVV10": 2.48, "optB88-vdW": 2.36, "RPBE": 2.85, "range": "0.49 eV, 19% of their mean size (0.12 eV without RPBE)", "signs": "agree"}, "mean_of_all_copies_eV": {"rev-vdW-DF2": 2.44, "r²SCAN+rVV10": 2.54, "optB88-vdW": 2.4, "RPBE": 2.96}, "in_rev-vdW-DF2": {"copies_by_their_bonds": {"C to 1 Co and 1 Si; N to 1 Si": 6}, "bonds_to_the_slab_Å": {"C–Co": "1.82", "C–Si": "2.03", "N–Si": "2.00"}, "to_the_nearest_other_copy_Å": "3.13", "mean_bader_charge_e": -0.96, "work_function_eV": 6.01, "largest_move_of_a_slab_atom_Å": 0.11, "the_last_copy's_wavenumbers_cm-1": "130 257 373 394 549 1755", "structure_Å": "C 6.69 9.90 1.37; N 6.15 8.87 1.73; C 9.22 2.77 1.37; N 8.67 1.74 1.73; C 7.95 6.34 1.37; N 7.41 5.31 1.73; C 1.65 8.12 1.37; N 1.11 7.09 1.73; C 4.17 0.99 1.37; N 3.63 -0.04 1.73; C 2.91 4.55 1.37; N 2.37 3.52 1.73"}}, {"copies": 8, "per_nm²": 6.6, "each_further_copy_eV": {"rev-vdW-DF2": 2.82, "r²SCAN+rVV10": 2.98, "optB88-vdW": 2.7, "RPBE": 3.54, "range": "0.84 eV, 28% of their mean size (0.28 eV without RPBE)", "signs": "agree"}, "mean_of_all_copies_eV": {"rev-vdW-DF2": 2.53, "r²SCAN+rVV10": 2.65, "optB88-vdW": 2.47, "RPBE": 3.11}, "in_rev-vdW-DF2": {"copies_by_their_bonds": {"C to 1 Co and 1 Si; N to 1 Co and 1 Si": 4, "C to 1 Co and 1 Si": 2, "C to 1 Co and 1 Si; N to 1 Si": 2}, "bonds_to_the_slab_Å": {"C–Co": "1.81 to 2.10", "C–Si": "1.90 to 2.08", "N–Co": "2.13 to 2.14", "N–Si": "1.87 to 1.99"}, "to_the_nearest_other_copy_Å": "2.74 to 2.97", "mean_bader_charge_e": -1.02, "work_function_eV": 5.96, "largest_move_of_a_slab_atom_Å": 0.24, "the_last_copy_is_bonded": "C to 1 Co and 1 Si; N to 1 Co and 1 Si", "the_last_copy's_wavenumbers_cm-1": "234 322 352 370 395 1726", "structure_Å": "C 4.18 0.72 1.54; N 3.73 0.02 2.38; C 9.36 2.74 1.44; N 8.92 1.69 1.86; C 5.90 2.85 1.54; N 6.36 3.54 2.38; C 0.73 0.83 1.44; N 1.16 1.88 1.86; C 7.13 7.08 1.16; N 7.64 5.98 1.27; C 2.19 5.37 1.18; N 2.67 4.27 1.37; C 4.11 8.89 1.18; N 3.63 10.00 1.37; C -0.83 7.18 1.16; N -1.33 8.29 1.27"}}, {"copies": 10, "per_nm²": 8.2, "each_further_copy_eV": {"rev-vdW-DF2": 3.08, "r²SCAN+rVV10": 3.28, "optB88-vdW": 3.0, "RPBE": 3.72, "range": "0.72 eV, 22% of their mean size (0.28 eV without RPBE)", "signs": "agree"}, "mean_of_all_copies_eV": {"rev-vdW-DF2": 2.64, "r²SCAN+rVV10": 2.78, "optB88-vdW": 2.58, "RPBE": 3.23}, "in_rev-vdW-DF2": {"copies_by_their_bonds": {"C to 1 Co and 1 Si; N to 1 Co and 1 Si": 4, "C to 1 Co and 1 Si; N to 1 Si": 3, "C to 1 Co and 1 Si": 3}, "bonds_to_the_slab_Å": {"C–Co": "1.81 to 2.14", "C–Si": "1.88 to 2.30", "N–Co": "2.10 to 2.17", "N–Si": "1.84 to 2.04"}, "to_the_nearest_other_copy_Å": "2.75 to 2.80", "mean_bader_charge_e": -0.92, "work_function_eV": 6.61, "largest_move_of_a_slab_atom_Å": 0.24, "the_last_copy_is_bonded": "C to 1 Co and 1 Si", "the_last_copy's_wavenumbers_cm-1": "115 130 315 339 415 2079", "structure_Å": "C 4.11 0.95 1.42; N 3.59 -0.08 1.78; C 9.42 2.72 1.43; N 9.03 1.65 1.85; C 6.10 2.86 1.48; N 6.60 3.47 2.35; C 0.69 0.81 1.41; N 1.12 1.87 1.83; C 7.19 7.10 1.12; N 7.66 5.98 1.22; C 2.03 5.26 1.17; N 2.56 4.17 1.27; C 4.26 9.01 1.17; N 3.75 10.10 1.30; C -0.90 7.11 1.14; N -1.40 8.22 1.23; C 1.65 8.16 1.68; N 1.37 7.82 2.77; C 4.64 6.10 1.70; N 4.92 6.45 2.79"}}, {"copies": 12, "per_nm²": 9.9, "each_further_copy_eV": {"rev-vdW-DF2": 3.53, "r²SCAN+rVV10": 3.89, "optB88-vdW": 3.35, "RPBE": 4.02, "range": "0.67 eV, 18% of their mean size (0.54 eV without RPBE)", "signs": "agree"}, "mean_of_all_copies_eV": {"rev-vdW-DF2": 2.79, "r²SCAN+rVV10": 2.96, "optB88-vdW": 2.71, "RPBE": 3.36}, "in_rev-vdW-DF2": {"copies_by_their_bonds": {"C to 1 Co and 1 Si": 6, "C to 1 Co and 1 Si; N to 1 Co and 1 Si": 4, "C to 1 Co and 1 Si; N to 1 Si": 1, "C to 1 Si": 1}, "bonds_to_the_slab_Å": {"C–Co": "1.81 to 2.13", "C–Si": "1.85 to 2.39", "N–Co": "2.09 to 2.21", "N–Si": "1.84 to 2.01"}, "to_the_nearest_other_copy_Å": "2.55 to 3.01", "mean_bader_charge_e": -0.82, "work_function_eV": 7.58, "largest_move_of_a_slab_atom_Å": 0.22, "the_last_copy_is_bonded": "C to 1 Co and 1 Si", "the_last_copy's_wavenumbers_cm-1": "115 163 343 348 394 2057", "structure_Å": "C 6.03 2.61 1.38; N 6.57 3.64 1.68; C 0.90 1.09 1.45; N 1.30 1.80 2.31; C 4.17 8.96 1.17; N 3.70 10.07 1.25; C 7.20 7.08 1.13; N 7.75 6.00 1.21; C 2.06 5.23 1.16; N 2.52 4.12 1.27; C 4.07 0.69 1.49; N 3.64 -0.03 2.33; C -0.87 7.17 1.15; N -1.35 8.28 1.26; C -0.78 4.18 1.67; N -0.56 4.64 2.74; C 8.92 1.58 1.79; N 8.62 1.71 2.91; C 4.67 6.07 1.65; N 4.96 6.38 2.75; C 1.65 8.10 1.64; N 1.42 7.77 2.74; C 6.83 9.84 1.66; N 6.48 9.43 2.71"}}, {"copies": 13, "per_nm²": 10.7, "each_further_copy_eV": {"rev-vdW-DF2": 3.89, "r²SCAN+rVV10": 4.33, "optB88-vdW": 3.61, "RPBE": 4.73, "range": "1.12 eV, 27% of their mean size (0.72 eV without RPBE)", "signs": "agree"}, "mean_of_all_copies_eV": {"rev-vdW-DF2": 2.88, "r²SCAN+rVV10": 3.07, "optB88-vdW": 2.78, "RPBE": 3.47}, "in_rev-vdW-DF2": {"copies_by_their_bonds": {"C to 1 Co and 1 Si": 5, "C to 1 Co and 1 Si; N to 1 Co and 1 Si": 4, "C to 1 Si": 2, "C to 1 Co and 2 Si; N to 1 Si": 1, "C to 1 Co": 1}, "bonds_to_the_slab_Å": {"C–Co": "1.80 to 2.30", "C–Si": "1.84 to 2.38", "N–Co": "2.08 to 2.20", "N–Si": "1.84 to 1.86"}, "to_the_nearest_other_copy_Å": "2.53 to 2.83", "mean_bader_charge_e": -0.87, "work_function_eV": 7.89, "largest_move_of_a_slab_atom_Å": 0.68, "the_last_copy_is_bonded": "C to 1 Co and 1 Si", "the_last_copy's_wavenumbers_cm-1": "133 205 289 325 458 2075", "structure_Å": "C 10.02 0.68 1.55; N 10.35 0.64 2.68; C 6.76 8.46 1.84; N 6.68 8.38 3.01; C 8.61 3.01 1.05; N 7.66 2.38 1.41; C 1.51 6.59 1.72; N 1.21 6.40 2.84; C 5.46 5.26 1.14; N 5.08 6.40 1.29; C 4.89 1.69 1.75; N 4.85 1.64 2.92; C 8.16 5.99 1.50; N 7.91 5.40 2.49; C -1.52 7.89 1.54; N -1.18 8.16 2.64; C 1.60 1.09 1.15; N 1.91 -0.08 1.22; C 2.99 3.90 1.53; N 3.12 4.29 2.63; C -0.11 4.64 1.15; N 0.36 3.54 1.32; C 3.80 10.17 1.12; N 4.23 9.04 1.21; C 1.02 9.57 1.48; N 1.58 9.23 2.46"}}, {"copies": 14, "per_nm²": 11.5, "each_further_copy_eV": {"rev-vdW-DF2": 4.92, "r²SCAN+rVV10": 5.44, "optB88-vdW": 4.76, "RPBE": 5.52, "range": "0.76 eV, 15% of their mean size (0.68 eV without RPBE)", "signs": "agree"}, "mean_of_all_copies_eV": {"rev-vdW-DF2": 3.02, "r²SCAN+rVV10": 3.24, "optB88-vdW": 2.92, "RPBE": 3.61}, "in_rev-vdW-DF2": {"copies_by_their_bonds": {"C to 1 Co and 1 Si": 5, "C to 1 Si": 4, "C to 1 Co and 1 Si; N to 1 Co and 1 Si": 2, "C to 1 Co and 1 Si; N to 2 Si": 1, "C to 1 Co": 1, "C to 1 Co and 2 Si; N to 1 Si": 1}, "bonds_to_the_slab_Å": {"C–Co": "1.81 to 2.25", "C–Si": "1.84 to 2.33", "N–Co": "2.05 to 2.06", "N–Si": "1.81 to 2.22"}, "to_the_nearest_other_copy_Å": "2.47 to 2.83", "mean_bader_charge_e": -0.82, "work_function_eV": 8.3, "largest_move_of_a_slab_atom_Å": 0.5, "the_last_copy_is_bonded": "C to 1 Co and 2 Si; N to 1 Si", "the_last_copy's_wavenumbers_cm-1": "265 351 387 421 515 1871", "structure_Å": "C 3.83 10.17 1.08; N 4.26 9.04 1.12; C 1.72 -0.01 1.18; N 1.24 1.10 1.17; C -0.53 4.90 1.53; N -0.74 4.07 2.35; C 4.64 6.30 1.47; N 4.94 6.70 2.54; C -1.44 7.86 1.45; N -1.02 8.08 2.52; C 2.55 4.49 1.08; N 1.74 3.61 1.20; C 1.10 9.61 1.56; N 1.66 9.41 2.58; C 5.87 3.92 1.90; N 5.85 3.82 3.07; C 8.01 5.93 1.45; N 7.91 5.88 2.62; C 4.17 1.65 1.56; N 3.70 1.59 2.63; C 1.56 6.68 1.84; N 1.54 6.50 2.99; C 9.78 0.77 1.68; N 9.92 0.76 2.84; C 6.88 8.65 1.74; N 7.09 8.77 2.88; C 8.50 2.96 0.97; N 7.57 2.26 1.25"}}, {"copies": 16, "per_nm²": 13.2, "each_further_copy_eV": {"rev-vdW-DF2": 4.88, "r²SCAN+rVV10": 5.26, "optB88-vdW": 4.81, "RPBE": 5.61, "range": "0.80 eV, 16% of their mean size (0.45 eV without RPBE)", "signs": "agree"}, "mean_of_all_copies_eV": {"rev-vdW-DF2": 3.25, "r²SCAN+rVV10": 3.49, "optB88-vdW": 3.16, "RPBE": 3.86}, "in_rev-vdW-DF2": {"copies_by_their_bonds": {"C to 1 Co and 1 Si": 8, "C to 1 Si": 4, "C to 1 Co and 1 Si; N to 1 Co and 1 Si": 4}, "bonds_to_the_slab_Å": {"C–Co": "1.90 to 2.11", "C–Si": "1.84 to 2.17", "N–Co": "2.19 to 2.22", "N–Si": "1.83 to 1.84"}, "to_the_nearest_other_copy_Å": "2.36 to 2.65", "mean_bader_charge_e": -0.76, "work_function_eV": 8.82, "largest_move_of_a_slab_atom_Å": 0.16, "the_last_copy_is_bonded": "C to 1 Co and 1 Si", "the_last_copy's_wavenumbers_cm-1": "159 182 280 341 438 2069", "structure_Å": "C 1.11 2.37 1.85; N 1.26 2.51 3.00; C 0.15 10.11 1.85; N 0.01 9.97 3.00; C 6.14 9.56 1.01; N 5.64 10.65 1.03; C 7.73 7.31 1.50; N 7.58 7.44 2.66; C -1.18 8.26 1.04; N -0.71 7.16 1.11; C 4.12 2.06 1.59; N 4.04 2.28 2.74; C 9.52 2.52 1.61; N 9.36 2.04 2.67; C 1.83 7.93 1.59; N 1.60 7.49 2.66; C 4.77 7.83 1.86; N 4.86 7.99 3.01; C 3.09 9.96 1.61; N 3.25 10.44 2.67; C -0.57 4.55 1.59; N -0.34 5.00 2.66; C 2.45 4.22 1.04; N 1.97 5.32 1.11; C 4.88 5.17 1.50; N 5.03 5.05 2.66; C 6.47 2.92 1.01; N 6.97 1.83 1.03; C 7.84 4.65 1.86; N 7.75 4.49 3.01; C -2.86 10.42 1.59; N -2.78 10.20 2.74"}}], "denser_layers": "With 17 copies DFT's relaxations left no such layer: two copies came within bonding distance (6 starts). So the last row is where the search ended, and a real layer may saturate before or after it.", "whether_the_methods_agree_on_further_copies": {"margin_eV": 0.05, "on_each_member's_sign": {"agree": 9, "disagree": 0}, "on_each_pair's_order": {"agree": 33, "disagree": 1, "too_close_to_tell": 2}}, "run_times": ["a search for a fragment's layers with the learned potential PET-MAD (126 atoms): 4,646 s on 16 vCPUs (Intel Xeon).", "anneals by molecular dynamics, and relaxations with a learned potential, and not DFT, 10 runs (92 to 124 atoms): 104 to 150 s each on one shared H100.", "relaxations with a learned potential, and not DFT, 10 runs (92 to 124 atoms): 1 to 5 s each on one shared H100.", "rev-vdW-DF2 relaxation of a slab in our DFT code, 43 runs (90 to 124 atoms): 25 to 749 s each on 16 vCPUs (AMD EPYC, Intel Xeon).", "rev-vdW-DF2 single point on a slab in our DFT code, with a search for lower electronic states, 11 runs (90 to 122 atoms): 59 to 747 s each on 16 vCPUs (AMD EPYC, Intel Xeon).", "r²SCAN+rVV10 single point on a slab in our DFT code, with a search for lower electronic states, 10 runs (90 to 122 atoms): 132 to 572 s each on 16 vCPUs (AMD EPYC, Intel Xeon).", "optB88-vdW single point on a slab in our DFT code, with a search for lower electronic states, 10 runs (90 to 122 atoms): 43 to 247 s each on 16 vCPUs (AMD EPYC, Intel Xeon).", "RPBE single point on a slab in our DFT code, with a search for lower electronic states, 10 runs (90 to 122 atoms): 37 to 110 s each on 16 vCPUs (AMD EPYC, Intel Xeon).", "rev-vdW-DF2 force constants of an adsorbate by finite differences in our DFT code, 9 runs (92 to 122 atoms): 177 to 572 s each on 16 vCPUs (AMD EPYC, Intel Xeon)."]}